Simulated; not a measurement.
{"film": "amorphous In–Ga–Zn oxide (In:Ga:Zn = 5:1:3)", "defect": "one H in an oxygen vacancy", "method": "Plane-wave PAW DFT in VASP 6.6.1, with the potentials In_d, Ga_d_GW, Zn, O and H, at 450 eV, in a periodic amorphous cell of about 72 metal atoms, made self-consistent at the one k-point (¼, ¼, ¼). Each run begins with a rough one in PBEsol, which in a charged cell gives a BRMIX warning, as it starts from neutral atoms. Every run is a single point at a structure that r²SCAN relaxed in our DFT code, in a cell that a learned potential had quenched. A defect's structure is a minimum from a search about one site. It needn't be the lowest there, nor its charge the stable one. The cell has one defect for about 100 O, and a uniform background cancels any charge. Its O are matched to the perfect film's by the least movement, which also names any vacant site, and a distance from the defect is from the nearest of that site and its H. r²SCAN and LAK are meta-GGAs, and HSE06 is a screened hybrid. A quadrupole coupling, as NMR sees it, is C_Q = eQV_zz/h, where V_zz is the largest principal value in size of the electric field gradient at the nucleus, with the atoms at rest and no spin. η is that tensor's asymmetry, from 0 to 1, and near 1 the sign of C_Q means little. Q is 2.85783 for ²H, −25.58 for ¹⁷O, 772 for ¹¹⁵In, 107 for ⁷¹Ga and 122 for ⁶⁷Zn, in mb (Pyykkö, Mol. Phys. 116, 1328, 2018), the last good to 8%. The cores are frozen, so their polarisation is left out. The atoms described are any H, any hydroxyl's O, the nearest metal to any H on metal and, where electrons are trapped, the nearby metal or pair of metals whose spheres gain most s electrons in r²SCAN. Beside an H, those must also match the metals that hold the electrons in our DFT code. If that leaves no O or no metal, the most changed one is added, which is that within 4 Å whose 1s level the defect moves most, up or down. In, Ga and Zn count as bonded to O within 2.65, 2.35 and 2.5 Å, and to H within 2.45, 2.2 and 2.25, and H to O within 1.3.", "film's_making": "The film is modelled by 6 cubic, periodic and stoichiometric cells of 168 atoms, with no surface and no hydrogen of their own. A learned potential cooled each from a melt, at 10 K/ps from 1,900 to 700 K, at no pressure. 2 more of this film's cells were dropped for beginning to crystallise. r²SCAN relaxed the cells to zero pressure, though a cube keeps a shear stress of about 1 GPa, and aged them: it put a vacancy (neutral, and +2) or a proton at each O, or a hydride beside each metal atom, relaxed, undid that and relaxed again, and kept any form that was over 0.04 eV lower with no O–O or metal–metal bond. A wider search can still find lower ones. A sputtered or ALD film isn't made so, and its structure may differ.", "known_errors": "Against PySCF's r²SCAN with all electrons in 11 small molecules, the gradients at In, Ga and Zn were on average 10 to 12% too small with the usual potentials, and 2 to 4% with semicore ones, which free the next s and p shells. With either they were about 4% too small at O, and 3% too large at H. In four cells of amorphous InGaZnO₄, semicore potentials raised In's by 10%, Ga's by 9% and Zn's by 4%. No value here is corrected for that. In five defects' cells with the usual potentials, a cutoff of 600 eV or four k-points moved an element's in r²SCAN by under 1% on average. No larger cell was tried, and no second code has repeated a film.", "lab_check": "Against seven measured couplings of Zn, Ga and O in crystalline oxides and hydroxides, r²SCAN's median miss was 20%, which misses our bar of 15%, LAK's 20% and HSE06's 18%. r²SCAN's were 20 to 26% too small at three Ga, 43% at the one Zn, and up to 17% too large at three O. With semicore potentials, which we tried afterwards, its median miss was 18%. We found none at In or H, or in a film.", "series": "Quadrupole couplings: single H atoms in oxygen vacancies in amorphous In–Ga–Zn oxide (In:Ga:Zn = 5:1:3)", "cell": {"name": "cell 2, site 151", "atoms_with_no_defect": "In40 Ga8 Zn24 O96", "side_Å": 12.97, "film's_density_g/cm³": 6.31}, "charge": "+1", "hydrogen_is": "H on metal", "metals_about_the_vacant_site_in_the_perfect_film": "GaZn2", "atoms_within_4_Å_of_the_defect_or_described_below,_by_their_numbers_in_this_cell,_xyz_in_Å": "the vacant site: -0.38 0.01 0.09; H 167: 0.00 0.00 0.00; Ga 43: 0.30 -1.60 -0.56; Zn 64: 0.70 1.58 -0.38; Zn 67: -1.73 0.21 1.89; O 83: -1.28 -2.23 -1.24; O 162: 1.10 -2.34 0.98; O 81: -2.37 1.20 -1.44; O 93: 1.61 -1.70 -1.82; In 8: -2.84 -0.81 -1.39; O 104: 2.15 1.22 -1.72; O 101: -1.22 -1.42 2.61; O 122: 1.37 2.41 1.20; Ga 42: 2.30 -1.14 1.87; O 136: -0.02 2.90 -1.60; Ga 44: 1.69 -0.22 -2.88; O 157: 1.45 -0.04 3.09; O 109: -3.16 1.34 1.60; O 153: 0.05 0.33 -3.42; O 73: 3.44 -0.35 0.63; Zn 51: 0.35 2.17 2.78; O 133: -3.78 -1.43 0.65; O 145: -1.19 1.27 3.55; In 29: -1.26 1.98 -3.11; In 36: -3.42 2.56 -0.14; Zn 49: -0.11 -3.13 2.51", "nuclei": [{"nucleus": "²H of atom 167", "is": "an H on metal", "neighbours_(and_how_many_O_each_metal_has)": "Ga at 1.72 Å (3 O), Zn at 1.77 Å (3 O); nearest O at 2.77 and 2.86 Å", "C_Q_MHz": {"r²SCAN": 0.06, "LAK": 0.061, "HSE06": 0.062}, "η": {"r²SCAN": 0.34, "LAK": 0.33, "HSE06": 0.35}}, {"nucleus": "¹⁷O of atom 101", "is": "the most changed O within 4 Å", "neighbours_(and_how_many_O_each_metal_has)": "Zn at 1.86 Å (3 O), Zn at 2.03 Å (5 O), In at 2.18 Å (6 O), In at 2.22 Å (6 O)", "from_the_defect_Å": 3.01, "in_the_perfect_film": "Zn at 1.96 Å (4 O), Zn at 2.02 Å (5 O), In at 2.13 Å (6 O), In at 2.16 Å (6 O)", "moved_from_there_Å": 0.08, "in_the_perfect_film_in_r²SCAN": {"C_Q_MHz": 2.5, "η": 0.63}, "C_Q_MHz": {"r²SCAN": 2.86, "LAK": -2.75, "HSE06": 2.97}, "η": {"r²SCAN": 0.98, "LAK": 0.94, "HSE06": 0.89}}, {"nucleus": "⁷¹Ga of atom 43", "is": "the nearest metal to an H on metal", "neighbours": "O at 1.82, 1.83 and 1.89 Å; H at 1.72 Å; nearest metal Ga at 3.03 Å", "from_the_defect_Å": 1.72, "in_the_perfect_film": "O at 1.83, 1.85, 1.86 and 1.90 Å; nearest metal Ga at 3.08 Å", "moved_from_there_Å": 0.11, "in_the_perfect_film_in_r²SCAN": {"C_Q_MHz": 16.6, "η": 0.29}, "C_Q_MHz": {"r²SCAN": 21.0, "LAK": 20.7, "HSE06": 21.9}, "η": {"r²SCAN": 0.46, "LAK": 0.47, "HSE06": 0.47}}], "other_atoms_within_4_Å": {"columns": "the atom (and its neighbours), its distance from the defect in Å, C_Q in MHz in the perfect film in r²SCAN, the same here in r²SCAN, LAK and HSE06, and η here in r²SCAN", "rows": ["Zn 64 (3 O and 1 H, was 4 O) 1.77 17.9 18.3 18.4 18.6 0.95", "Zn 67 (3 O, was 4 O) 2.26 29.5 -43.4 -43.5 -45.7 0.92", "O 83 (In2Ga) 2.76 4.37 4.84 4.50 5.07 0.51", "O 162 (InGa2Zn) 2.77 3.06 3.42 3.31 3.52 0.56", "O 81 (In3) 2.77 6.34 5.56 5.10 5.85 0.59", "O 93 (Ga2Zn) 2.96 5.73 5.71 5.37 5.91 0.33", "In 8 (5 O) 2.98 279 271 268 287 0.48", "O 104 (GaZn3) 3.01 -1.59 -1.43 -1.37 -1.51 0.43", "O 122 (GaZn2) 3.02 5.11 5.45 5.12 5.60 0.40", "Ga 42 (4 O) 3.18 -12.0 -12.2 -12.4 -12.7 0.49", "O 136 (In2Zn2) 3.31 1.83 1.65 1.54 1.77 0.74", "Ga 44 (4 O) 3.35 16.8 18.6 18.7 19.2 0.10", "O 157 (InGaZn2) 3.41 -4.43 -4.46 -4.29 -4.61 0.64", "O 109 (In3Zn) 3.43 2.25 2.57 2.52 2.60 0.75", "O 153 (In2Ga) 3.44 -4.55 -4.51 -4.26 -4.69 0.90", "O 73 (Ga2Zn2) 3.51 3.23 3.19 3.06 3.28 0.82", "Zn 51 (4 O) 3.53 40.6 40.1 41.0 41.0 0.41", "O 133 (In4) 3.73 -1.59 -1.55 -1.47 -1.65 0.88", "O 145 (In2Zn2) 3.77 -3.56 -3.32 -3.21 -3.37 0.89", "In 29 (6 O, was 5 O) 3.86 -177 -190 -188 -202 0.96", "In 36 (6 O) 3.97 124 -139 -138 -148 0.69", "Zn 49 (5 O) 3.97 19.0 19.0 19.5 19.2 0.46"]}, "run_times": ["r²SCAN ground state, with core levels and field gradients, in VASP, 2 runs (168 atoms): 593 to 676 s each on 16 vCPUs (AMD EPYC, Intel Xeon).", "LAK ground state, with core levels and field gradients, in VASP (168 atoms): 601 s on 16 vCPUs (Intel Xeon).", "HSE06 ground state, with core levels and field gradients, in VASP (168 atoms): 3,804 s on 16 vCPUs (AMD EPYC)."]}